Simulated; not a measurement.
{"material": "amorphous TiO₂", "defect": "interstitial Ti", "method": "These results are calculated by density functional theory, in the hybrid HSE06 unless a key names another functional. The film is modelled by 6 periodic cells, with no surface, which were chosen from 8 for a low energy and a wide gap. First the learned potential PET-MAD-S 1.6 quenched them from the melt at about 50 K/ps, with springs to keep hot anions from pairing. r²SCAN then aged each by keeping whichever of over 100 local disturbances lowered it, and r²SCAN+rVV10 relaxed it to zero stress. Plain r²SCAN then relaxed its atoms once more. Each site is a random hollow of a cell. The film only relaxes about the defect, and isn't melted or annealed with it. The search can move the defect by a bond or more, and to another place at each charge. Our plane-wave PAW DFT code relaxed each charge at fixed volume and spin, first in r²SCAN (500 eV) from distorted starts and from the neighbouring charges' structures, and then in HSE06 (450 eV) from the best of those, at Γ. Spin–orbit coupling and zero-point motion are left out. Charged cells have Kumagai and Oba's correction, and vertical levels that of Gake et al., both in our own code, with the film's dielectric constants from perturbation theory in r²SCAN, at Γ in one to three of its cells.", "known_error": "In our tests, mostly on vacancies, H and main-group guests in oxides and nitrides, a site's thermodynamic level in HSE06 moved by 0.05 eV in VASP at the same structures (root mean square), by 0.2 in a cell four times as large, and by 0.2 with 60% more starts, which moved a mean of six sites by 0.1. Most hardly moved, and a few by 1 eV or more. Those starts moved HSE06's vertical levels by 0.4 eV, and formation energies in both HSE06 and r²SCAN by 0.2, apart from two sites in Si₃N₄. Where we compared them, HSE06's gaps of such cells lay from about 1.5 eV under measured ones (SiO₂ and AlN) to about 1 over (Nb₂O₅), so whether a level near an edge is in a real film's gap isn't settled.", "check_against_measurements": "In HSE06, eleven vertical levels in amorphous oxides were 0.9 eV from measured absorption, photoemission and detrapping energies (root mean square), which misses our bar of 0.6, though an absorption also has the attraction that these leave out. The error in a change was 1.2 eV, against 2.1 for predicting none. HSE06's thermodynamic levels in two silicate glasses failed against redox potentials in melts: under 80% of pairs were in order, and changes were worse than predicting none. A melt compensates each charge and these cells don't, and the errors follow the defect's charge, by about 1 eV for each unit.", "definitions": "A level is the Fermi level at which two relaxed charges are equal in energy, whatever barrier lies between them. A vertical level keeps the atoms of its first charge, and has no attraction between electron and hole. Each method's edges are its own highest filled and lowest empty levels of the same cell with nothing added. They can be tail states, and they and the film's own traps can lie on the miscoordinated atoms that a fast quench leaves. U is the level at which a charge gains an electron less that at which it loses one. It is given only at sites where every carrier is on or beside the defect, so its mean needn't be the difference of the mean levels. A carrier counts as spread if under about half of it lies in a sphere of 15 atoms' volume. So small a cell can't hold a shallow, hydrogen-like state. A state with no unpaired electron is spin-restricted. Each method has its own state of each charge, which is the lowest that it found, except that one with a spread carrier has to be 0.7 eV lower to count, and one with a carrier trapped elsewhere 0.5 eV. Charges that weren't tried can be lower, as the film itself can trap further carriers. A bond is any contact within 0.45 Å of the covalent radii's sum that no third atom bridges at over 80°. Formation energies have the Fermi level at the method's own valence edge, and exchange atoms with ω-Ti. They leave out what the glass itself gained, where undoing the defect shows a gain. An atom's spin or share is that in its Voronoi cell.", "charges_tried": ["+4", "+3", "+2", "+1", "0"], "site": "5 of 6", "place_angstrom": [1.87, 3.93, 0.18], "the_host_cells_atoms_by_number_of_bonds_in_r2scan": {"O": {"2": 16, "3": 49, "4": 7}, "Ti": {"5": 12, "6": 21, "7": 3}}, "structure_before_relaxing_made_from_the_r2scan_host": {"lattice_angstrom": [[10.598, 0.088, -0.123], [0.089, 10.547, -0.091], [-0.128, -0.089, 11.126]], "positions_angstrom": {"O1": [3.13, 9.48, 5.54], "O2": [3.75, 8.34, 9.42], "O3": [0.63, 1.91, 8.08], "O4": [7.34, 2.26, 3.4], "O5": [7.53, 2.37, 9.15], "O6": [6.27, 10.16, 5.37], "O7": [8.81, 9.53, 0.02], "O8": [8.12, 7.13, 4.63], "O9": [8.92, 0.26, 5.01], "O10": [9.63, 1.46, 10.42], "O11": [5.44, 4.07, 9.72], "O12": [1.95, 5.38, 2.14], "O13": [6.67, 7.08, 6.96], "O14": [5.39, 8.2, 3.67], "O15": [3.64, 4.04, 0.66], "O16": [0.79, 0.66, 3.8], "O17": [9.02, 5.43, 6.49], "O18": [6.1, 1.52, 6.97], "O19": [10.34, 7.64, 5.94], "O20": [7.91, 5.31, 10.35], "O21": [2.17, 3.1, 3.22], "O22": [5.11, 6.12, 11.08], "O23": [2.23, 6.89, 5.01], "O24": [5.13, 3.42, 3.04], "O25": [3.52, 4.98, 4.67], "O26": [7.21, 5.79, 2.03], "O27": [8.35, 9.03, 6.47], "O28": [0.64, 10.0, 6.58], "O29": [6.01, 10.56, 2.42], "O30": [3.5, 0.93, 7.66], "O31": [9.66, 4.08, 8.82], "O32": [0.9, 4.98, 6.38], "O33": [2.56, 6.31, 10.87], "O34": [4.18, 6.16, 2.51], "O35": [1.37, 2.35, 0.89], "O36": [4.38, 1.67, 1.07], "O37": [5.25, 1.43, 9.38], "O38": [9.12, 7.21, 8.45], "O39": [0.69, 5.95, 9.11], "O40": [3.6, 5.98, 8.48], "O41": [7.16, 1.04, 0.64], "O42": [3.0, 0.09, 2.86], "O43": [9.89, 7.13, 0.0], "O44": [0.43, 8.78, 4.14], "O45": [6.05, 5.76, 4.3], "O46": [0.76, 10.27, 1.14], "O47": [2.78, 3.23, 9.5], "O48": [1.81, 7.35, 7.38], "O49": [5.58, 9.85, 10.35], "O50": [8.08, 4.43, 4.51], "O51": [7.53, 10.13, 8.44], "O52": [6.28, 7.63, 9.26], "O53": [3.29, 3.84, 7.0], "O54": [4.33, 6.8, 6.23], "O55": [10.52, 4.6, 0.42], "O56": [8.95, 1.49, 7.19], "O57": [2.75, 0.55, 10.2], "O58": [6.61, 8.27, 1.22], "O59": [4.0, 8.55, 0.94], "O60": [9.91, 2.73, 2.27], "O61": [2.97, 8.24, 3.13], "O62": [1.12, 8.0, 1.58], "O63": [0.93, 8.61, 9.83], "O64": [8.27, 8.79, 3.0], "O65": [1.73, 1.91, 5.9], "O66": [6.5, 4.29, 7.0], "O67": [9.08, 0.44, 2.24], "O68": [4.9, 9.3, 7.54], "O69": [9.97, 2.68, 5.0], "O70": [6.81, 3.5, 1.24], "O71": [4.1, 1.34, 4.84], "O72": [-0.13, 4.94, 3.57], "Ti73": [7.53, 0.26, 6.55], "Ti74": [-0.62, 4.42, 5.19], "Ti75": [2.81, 5.58, 6.51], "Ti76": [0.62, 4.04, 2.14], "Ti77": [2.39, 1.54, 4.17], "Ti78": [2.83, 2.16, 11.14], "Ti79": [10.36, 1.41, 0.96], "Ti80": [6.63, 4.93, 0.08], "Ti81": [4.56, 0.14, 6.1], "Ti82": [7.0, 7.32, 3.13], "Ti83": [5.91, 1.85, 1.92], "Ti84": [4.88, 7.5, 7.9], "Ti85": [9.0, 1.65, 3.63], "Ti86": [9.2, 8.66, 4.8], "Ti87": [9.77, 5.48, 10.18], "Ti88": [9.52, 2.36, 8.8], "Ti89": [4.16, 10.36, 9.14], "Ti90": [2.43, 2.4, 7.66], "Ti91": [1.58, 8.54, 5.8], "Ti92": [3.72, 4.79, 10.17], "Ti93": [6.8, 0.66, 9.95], "Ti94": [6.84, 4.29, 3.14], "Ti95": [7.78, 9.87, 1.47], "Ti96": [1.46, 9.57, 2.8], "Ti97": [2.67, 6.98, 1.54], "Ti98": [10.57, 8.75, 0.02], "Ti99": [10.46, 6.39, 7.28], "Ti100": [7.19, 5.58, 5.88], "Ti101": [4.5, 9.42, 2.48], "Ti102": [0.01, 1.09, 6.36], "Ti103": [2.07, 7.3, 9.3], "Ti104": [7.72, 8.19, 8.07], "Ti105": [3.97, 6.92, 4.31], "Ti106": [6.11, 2.94, 8.19], "Ti107": [3.55, 4.41, 2.94], "Ti108": [5.35, 7.99, 10.91], "Ti109": [1.87, 3.93, 0.18]}}, "gap_in_hse06_ev": 4.22, "gap_in_r2scan_ev": 2.98, "levels": [{"charges": "+4/+3", "above_valence_edge_in_hse06_ev": 2.95, "below_conduction_edge_in_hse06_ev": 1.27, "above_valence_edge_in_r2scan_ev": 2.31}, {"charges": "+3/+2", "above_valence_edge_in_hse06_ev": 3.87, "below_conduction_edge_in_hse06_ev": 0.34, "above_valence_edge_in_r2scan_ev": 2.81}, {"charges": "+2/+1", "above_valence_edge_in_hse06_ev": 3.23, "below_conduction_edge_in_hse06_ev": 0.98, "above_valence_edge_in_r2scan_ev": 2.79, "notes_on_hse06": ["Here a carrier lies mainly on the film's atoms beyond the defect's first neighbours at charge +1, in a trap that the film has anyway or that the defect made, or the defect has moved."]}, {"charges": "+1/0", "above_valence_edge_in_hse06_ev": 3.63, "below_conduction_edge_in_hse06_ev": 0.58, "above_valence_edge_in_r2scan_ev": 2.96, "notes_on_hse06": ["Here a carrier lies mainly on the film's atoms beyond the defect's first neighbours at charge +1 and 0, in a trap that the film has anyway or that the defect made, or the defect has moved."]}, {"charges": "+3/+1", "above_valence_edge_in_hse06_ev": 3.55, "below_conduction_edge_in_hse06_ev": 0.66, "above_valence_edge_in_r2scan_ev": 2.8, "notes_on_hse06": ["Here a carrier lies mainly on the film's atoms beyond the defect's first neighbours at charge +1, in a trap that the film has anyway or that the defect made, or the defect has moved."]}], "vertical_levels": [{"from_charge": "+4", "to_charge": "+3", "above_valence_edge_in_hse06_ev": 3.81, "below_conduction_edge_in_hse06_ev": 0.41}, {"from_charge": "+3", "to_charge": "+4", "above_valence_edge_in_hse06_ev": 1.92, "below_conduction_edge_in_hse06_ev": 2.3}, {"from_charge": "+2", "to_charge": "+3", "above_valence_edge_in_hse06_ev": 3.04, "below_conduction_edge_in_hse06_ev": 1.18}], "u_by_charge_in_hse06_ev": {"+3": 0.92}, "states_in_hse06": [{"charge": "+4", "unpaired_electrons": 0, "lowest_of_the_charges_tried_at_fermi_levels": "below 2.95 eV", "formation_energy_in_r2scan_ev": -12.03, "correction_included_in_hse06_ev": 1.53, "bonds_of_the_added_Ti": "O at 1.86, O at 1.90, O at 1.95, O at 1.97, O at 2.00, O at 2.22 Å", "Ti_atoms_that_moved_over_1.2_angstrom_and_may_have_moved_the_defect": 1, "other_minima": [{"uncorrected_energy_over_this_in_hse06_ev": 0.3, "unpaired_electrons": 0}], "unpaired_electrons_tried_in_either_method": [0], "starts": {"HSE06": 2, "r²SCAN": 9}, "largest_force_ev_per_angstrom": 0.017, "relaxed_positions_of_atoms_that_moved_over_0.15_angstrom": {"O1": [3.16, 9.26, 5.48], "O3": [0.82, 2.34, 8.64], "O6": [6.2, 10.22, 5.52], "O10": [9.63, 1.22, 10.31], "O11": [5.49, 4.05, 9.89], "O15": [3.72, 4.06, 0.81], "O16": [0.78, 0.62, 4.04], "O18": [6.57, 1.82, 6.87], "O21": [2.11, 3.09, 3.06], "O28": [0.78, 9.94, 6.57], "O31": [9.69, 3.95, 9.13], "O35": [1.3, 2.51, 0.46], "O37": [5.32, 1.43, 9.19], "O39": [0.75, 5.65, 9.16], "O40": [3.79, 6.05, 8.69], "O43": [9.77, 7.21, 0.23], "O47": [2.74, 3.48, 9.68], "O48": [1.77, 7.22, 7.44], "O55": [10.71, 4.78, 0.21], "O56": [9.3, 1.31, 7.17], "O57": [2.84, 0.7, 10.12], "O60": [9.98, 2.72, 2.13], "O63": [0.88, 8.46, 9.87], "O65": [1.6, 1.93, 6.0], "O66": [6.43, 4.48, 7.1], "O71": [3.93, 1.31, 4.97], "O72": [-0.28, 4.94, 3.48], "Ti75": [2.82, 5.36, 6.21], "Ti81": [4.33, -0.1, 6.09], "Ti87": [9.52, 5.92, 10.12], "Ti88": [9.48, 2.16, 8.77], "Ti91": [1.52, 8.33, 5.86], "Ti92": [3.94, 4.98, 10.2], "Ti102": [0.02, 0.84, 5.97], "Ti107": [3.55, 4.36, 2.68], "Ti109": [0.95, 3.95, -1.19]}}, {"charge": "+3", "unpaired_electrons": 1, "carriers": "on or beside the defect", "lowest_of_the_charges_tried_at_fermi_levels": "above 2.95 eV and below 3.55 eV", "formation_energy_in_r2scan_ev": -9.72, "correction_included_in_hse06_ev": 1.02, "bonds_of_the_added_Ti": "O at 1.96, O at 1.99, O at 2.01, O at 2.06, O at 2.09, O at 2.21 Å", "Ti_atoms_that_moved_over_1.2_angstrom_and_may_have_moved_the_defect": 1, "atoms_with_most_spin": [{"atom": "Ti109", "spin": 0.76}], "other_minima": [{"uncorrected_energy_over_this_in_hse06_ev": 0.32, "unpaired_electrons": 1}], "unpaired_electrons_tried_in_either_method": [1], "starts": {"HSE06": 2, "r²SCAN": 13}, "largest_force_ev_per_angstrom": 0.018, "relaxed_positions_of_atoms_that_moved_over_0.15_angstrom": {"O1": [3.15, 9.27, 5.48], "O3": [0.85, 2.33, 8.59], "O6": [6.21, 10.22, 5.54], "O10": [9.6, 1.28, 10.34], "O11": [5.51, 4.06, 9.89], "O15": [3.69, 4.06, 0.81], "O16": [0.77, 0.62, 4.03], "O18": [6.55, 1.82, 6.89], "O31": [9.66, 4.04, 9.02], "O35": [1.32, 2.48, 0.49], "O37": [5.32, 1.42, 9.22], "O39": [0.74, 5.72, 9.15], "O40": [3.77, 6.01, 8.69], "O43": [9.81, 7.2, 0.18], "O47": [2.86, 3.38, 9.65], "O55": [10.66, 4.75, 0.25], "O56": [9.28, 1.36, 7.18], "O65": [1.61, 1.93, 5.99], "O66": [6.43, 4.48, 7.11], "O71": [3.94, 1.31, 4.97], "O72": [-0.3, 4.96, 3.48], "Ti75": [2.8, 5.38, 6.21], "Ti76": [0.54, 4.18, 2.11], "Ti81": [4.34, -0.1, 6.09], "Ti87": [9.55, 5.86, 10.1], "Ti91": [1.51, 8.35, 5.86], "Ti92": [3.92, 4.94, 10.2], "Ti102": [0.0, 0.87, 6.01], "Ti107": [3.53, 4.35, 2.68], "Ti109": [1.0, 3.89, -1.17]}}, {"charge": "+2", "unpaired_electrons": 0, "carriers": "on or beside the defect", "formation_energy_in_r2scan_ev": -6.91, "correction_included_in_hse06_ev": 0.64, "bonds_of_the_added_Ti": "O at 1.97, O at 1.98, O at 2.00, O at 2.11, O at 2.15, O at 2.19 Å", "Ti_atoms_that_moved_over_1.2_angstrom_and_may_have_moved_the_defect": 1, "other_minima": [{"uncorrected_energy_over_this_in_hse06_ev": -0.4, "unpaired_electrons": 2, "carriers": "some trapped elsewhere in the film"}, {"uncorrected_energy_over_this_in_hse06_ev": 0.07, "unpaired_electrons": 0}, {"uncorrected_energy_over_this_in_hse06_ev": 0.27, "unpaired_electrons": 0}], "unpaired_electrons_tried_in_either_method": [0, 2], "starts": {"HSE06": 5, "r²SCAN": 17}, "largest_force_ev_per_angstrom": 0.04, "relaxed_positions_of_atoms_that_moved_over_0.15_angstrom": {"O1": [3.17, 9.25, 5.48], "O3": [0.88, 2.28, 8.53], "O6": [6.24, 10.24, 5.54], "O10": [9.42, 1.16, 10.35], "O11": [5.49, 4.05, 9.87], "O16": [0.76, 0.63, 4.0], "O18": [6.59, 1.83, 6.9], "O21": [2.1, 3.09, 3.06], "O30": [3.59, 0.84, 7.57], "O35": [1.33, 2.39, 0.42], "O37": [5.4, 1.4, 9.23], "O39": [0.78, 5.72, 9.13], "O40": [3.76, 6.01, 8.68], "O47": [2.89, 3.35, 9.61], "O50": [7.95, 4.4, 4.59], "O55": [10.65, 4.68, 0.24], "O56": [9.31, 1.34, 7.19], "O57": [2.89, 0.57, 10.11], "O60": [9.99, 2.7, 2.12], "O66": [6.42, 4.47, 7.1], "O71": [3.95, 1.27, 4.92], "O72": [-0.33, 4.97, 3.47], "Ti75": [2.8, 5.39, 6.2], "Ti76": [0.53, 4.18, 2.11], "Ti78": [2.98, 2.11, 11.09], "Ti79": [10.37, 1.4, 0.81], "Ti81": [4.37, -0.1, 6.06], "Ti87": [9.58, 5.78, 10.05], "Ti91": [1.51, 8.37, 5.85], "Ti92": [3.87, 4.93, 10.19], "Ti93": [6.95, 0.69, 9.91], "Ti102": [-0.01, 0.89, 6.03], "Ti107": [3.52, 4.36, 2.66], "Ti109": [0.96, 3.81, -1.21]}}, {"charge": "+1", "unpaired_electrons": 3, "carriers": "some trapped elsewhere in the film", "lowest_of_the_charges_tried_at_fermi_levels": "above 3.55 eV and below 3.63 eV", "formation_energy_in_r2scan_ev": -4.12, "correction_included_in_hse06_ev": 0.36, "bonds_of_the_added_Ti": "O at 1.98, O at 2.00, O at 2.04, O at 2.07, O at 2.08, O at 2.08 Å", "Ti_atoms_that_moved_over_1.2_angstrom_and_may_have_moved_the_defect": 1, "atoms_with_most_spin": [{"atom": "Ti75", "spin": 0.79, "from_the_added_atom_angstrom": 4.3, "bonds": "O at 1.96, O at 2.02, O at 2.05, O at 2.12, O at 2.15, O at 2.23, O at 2.31 Å"}, {"atom": "Ti109", "spin": 0.75}, {"atom": "Ti108", "spin": 0.73, "from_the_added_atom_angstrom": 6.2, "bonds": "O at 1.96, O at 1.96, O at 1.98, O at 2.00, O at 2.03, O at 2.13 Å"}], "other_minima": [{"uncorrected_energy_over_this_in_hse06_ev": 0.31, "unpaired_electrons": 1}, {"uncorrected_energy_over_this_in_hse06_ev": 0.42, "unpaired_electrons": 3}, {"uncorrected_energy_over_this_in_hse06_ev": 0.45, "unpaired_electrons": 1}], "unpaired_electrons_tried_in_either_method": [1, 3], "starts": {"HSE06": 6, "r²SCAN": 20}, "largest_force_ev_per_angstrom": 0.02, "relaxed_positions_of_atoms_that_moved_over_0.15_angstrom": {"O1": [3.11, 9.32, 5.51], "O3": [0.83, 2.44, 8.51], "O6": [6.22, 10.22, 5.52], "O7": [9.01, 9.79, 0.15], "O10": [9.68, 1.39, 10.26], "O15": [3.8, 4.08, 0.7], "O16": [0.76, 0.59, 4.08], "O18": [6.53, 1.81, 6.88], "O21": [2.15, 3.0, 3.08], "O31": [9.65, 4.15, 8.98], "O35": [1.43, 2.77, 0.47], "O37": [5.33, 1.46, 9.22], "O39": [0.76, 5.76, 9.17], "O40": [3.71, 6.03, 8.59], "O43": [9.71, 7.3, 0.14], "O46": [0.7, 10.4, 1.24], "O47": [2.86, 3.4, 9.56], "O55": [10.55, 4.8, 0.25], "O56": [9.28, 1.38, 7.19], "O57": [2.85, 0.68, 10.15], "O60": [9.92, 2.52, 2.05], "O66": [6.45, 4.47, 7.07], "O67": [8.93, 0.33, 2.44], "O71": [3.98, 1.28, 4.93], "O72": [-0.24, 4.77, 3.41], "Ti76": [0.57, 4.01, 1.95], "Ti78": [2.99, 2.27, 11.15], "Ti79": [9.8, 1.03, 0.88], "Ti81": [4.35, -0.09, 6.1], "Ti87": [9.52, 5.89, 10.09], "Ti91": [1.49, 8.37, 5.85], "Ti92": [3.93, 4.93, 10.21], "Ti95": [7.63, 9.77, 1.56], "Ti99": [10.52, 6.23, 7.25], "Ti102": [0.02, 0.88, 6.04], "Ti109": [0.99, 3.92, -1.19]}}, {"charge": "0", "unpaired_electrons": 2, "carriers": "some trapped elsewhere in the film", "lowest_of_the_charges_tried_at_fermi_levels": "above 3.63 eV", "formation_energy_in_r2scan_ev": -1.16, "bonds_of_the_added_Ti": "O at 1.99, O at 2.00, O at 2.01, O at 2.07, O at 2.08, O at 2.09 Å", "Ti_atoms_that_moved_over_1.2_angstrom_and_may_have_moved_the_defect": 1, "atoms_with_most_spin": [{"atom": "Ti76", "spin": -0.82, "from_the_added_atom_angstrom": 3.2, "bonds": "O at 1.91, O at 1.96, O at 2.00, O at 2.08, O at 2.17, O at 2.19 Å"}, {"atom": "Ti108", "spin": 0.81, "from_the_added_atom_angstrom": 6.2, "bonds": "O at 1.94, O at 1.97, O at 1.99, O at 2.00, O at 2.01, O at 2.21 Å"}, {"atom": "Ti75", "spin": 0.8, "from_the_added_atom_angstrom": 4.3, "bonds": "O at 1.96, O at 2.02, O at 2.05, O at 2.13, O at 2.13, O at 2.24, O at 2.31 Å"}, {"atom": "Ti109", "spin": 0.74}], "trapped_pairs": [{"what": "a pair of electrons", "mainly_on": [{"atom": "Ti76", "share": 0.72, "from_the_added_atom_angstrom": 3.2, "bonds": "O at 1.91, O at 1.96, O at 2.00, O at 2.08, O at 2.17, O at 2.19 Å"}]}], "other_minima": [{"uncorrected_energy_over_this_in_hse06_ev": 0.1, "unpaired_electrons": 4}, {"uncorrected_energy_over_this_in_hse06_ev": 0.34, "unpaired_electrons": 2}, {"uncorrected_energy_over_this_in_hse06_ev": 0.37, "unpaired_electrons": 4}, {"uncorrected_energy_over_this_in_hse06_ev": 0.85, "unpaired_electrons": 0}], "unpaired_electrons_tried_in_either_method": [0, 2, 4], "starts": {"HSE06": 9, "r²SCAN": 29}, "largest_force_ev_per_angstrom": 0.029, "relaxed_positions_of_atoms_that_moved_over_0.15_angstrom": {"O1": [3.12, 9.33, 5.49], "O3": [0.85, 2.41, 8.49], "O6": [6.24, 10.23, 5.51], "O7": [8.95, 9.76, 0.14], "O10": [9.62, 1.36, 10.23], "O16": [0.76, 0.59, 4.07], "O18": [6.57, 1.83, 6.86], "O21": [2.17, 3.0, 3.08], "O35": [1.42, 2.71, 0.39], "O37": [5.36, 1.48, 9.19], "O39": [0.77, 5.79, 9.15], "O40": [3.72, 6.03, 8.57], "O41": [7.33, 1.09, 0.62], "O43": [9.73, 7.31, 0.14], "O46": [0.61, 10.42, 1.24], "O47": [2.88, 3.41, 9.53], "O49": [5.65, 10.0, 10.33], "O55": [10.6, 4.81, 0.15], "O56": [9.28, 1.38, 7.18], "O57": [2.88, 0.67, 10.12], "O60": [9.81, 2.5, 2.03], "O66": [6.43, 4.48, 7.07], "O67": [8.88, 0.29, 2.47], "O72": [-0.21, 4.81, 3.53], "Ti76": [0.57, 3.97, 1.94], "Ti78": [2.98, 2.28, 11.11], "Ti79": [9.67, 1.05, 0.86], "Ti81": [4.36, -0.08, 6.08], "Ti87": [9.55, 5.88, 10.1], "Ti91": [1.49, 8.37, 5.83], "Ti92": [3.94, 4.96, 10.21], "Ti95": [7.62, 9.75, 1.56], "Ti99": [10.51, 6.24, 7.25], "Ti102": [0.02, 0.89, 6.02], "Ti109": [1.01, 3.93, -1.24]}}]}